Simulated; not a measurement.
{"formula": "CaTiSiO5", "space_group": "C2/c", "property": "point defect", "of": {"defect": "interstitial H"}, "method": {"name": "HSE06 supercell at one k-point, with the atoms held where r²SCAN left them after a search in PBEsol, and corrected for its size", "program": "VASP 6.6.1, with our DFT code for the band gap and the permittivities, and pydefect 0.10.1 for the correction"}, "notes": ["Charges from +1 to −1 were calculated, in a supercell of 80 atoms whose images lie 9.9 Å apart. There, at one mean-value k-point, away from Γ, VASP relaxed eleven defect structures with PBEsol, and then, with r²SCAN, the best at each charge that the defect held. A relaxation stops, often at its first step in the second functional, once it is predicted to gain under 4 meV more in the first or 8 meV in the second, and that gain is counted. One that runs out of steps may have up to 50 meV left. The size correction (after Kumagai and Oba) uses a static permittivity of 13 to 191 by axis.", "Only its likeliest places were calculated, so a lower one may have been missed. Only the nearest neighbours are listed, so longer bonds may be left out.", "In such a compound of Ti, HSE06's gap may be too wide as well as too narrow, and the levels' depths err with it.", "The remaining notes are on the crystal's structure and ground state.", "A measured crystal that otherwise matches it is reported with a distortion to a lower symmetry, which the calculated one lacks.", "In a wide-gap oxide of Ti, V, Nb, Ta, Mo or W, the gap in r²SCAN is typically 0 to 15% below the measured edge of absorption, by our tests."], "structure": {"cell": {"a": 6.574, "b": 8.697, "c": 7.038, "beta": 113.81}, "sites": [["Ca", "4e", 0, 0.3296, 0.25], ["Ti", "4a", 0, 0, 0], ["Si", "4e", 0, 0.681, 0.25], ["O", "4e", 0, 0.0702, 0.25], ["O", "8f", 0.1013, 0.2125, 0.6169], ["O", "8f", 0.1853, 0.4352, 0.9102]], "relaxed_in": "r²SCAN", "starting_structure": "a calculated one from the Materials Project"}, "values": {"host_band_gap_eV": 4.69, "stable_charges": [1, 0], "further_charges_may_be_stable": true, "transition_levels": [{"charges": "+1/0", "above_valence_band_eV": 4.18, "below_conduction_band_eV": 0.51}]}, "ground_state": {"method": "r²SCAN", "program": "our DFT code", "energy_above_hull_meV_per_atom": 0, "magnetic_order": "none"}, "notes_on_the_results": {"notes": ["VASP then ran HSE06 on two of the defect's structures and on the perfect cell, with the atoms held. Those are the states that were stable in r²SCAN or might become so, and the hybrid hasn't tested any other charge. The valence-band top is the perfect cell's highest level, moved by r²SCAN's step from its k-point to the true top, and the gap of 4.7 eV is HSE06's by our DFT code.", "As the Fermi level rises through the gap, the defect's charge goes from +1 to 0. (+1/0) lies 4.18 eV above the valence-band top and 0.51 eV below the conduction-band bottom. No negative state was found to be stable in the gap (but no starting structure put a second electron into the first one's distortion).", "Counting from the valence-band top, the study from r²SCAN's energies, in the same gap, has (+1/0) at 3.89 eV. That study's energy at a charge of 0 isn't plain r²SCAN's, whose self-interaction tends to spread a carrier. The trapped electron's energy is taken from its orbital, as calculated in the same structure without that carrier.", "At a charge of +1, it has 1 O at 0.98 Å. At a charge of 0, with one unpaired electron and 93% of the atoms' spin on one Ti, it has 1 O at 0.97 Å.", "With self-interaction taken out, the study in r²SCAN traps an electron 0.80 eV from the conduction-band bottom, at a charge of 0. Methods can differ by half an eV or more on such a carrier, even on one structure."], "on_the_method": {"known_error": "This sort of defect wasn't checked systematically, but donors' levels deeper than 0.1 eV were 0.3 eV from measured ones on average, and anion vacancies' 0.5 eV."}}, "run_times": {"this_property": ["Our DFT code, r²SCAN single point (16 atoms, 48 k-points): 8 s on 4 vCPUs (AMD EPYC).", "Our DFT code, HSE06 single point with band energies (16 atoms, 30 k-points, bands at 5 k-points): 61 s on 16 vCPUs (AMD EPYC).", "Our DFT code, r²SCAN single point with band energies (16 atoms, 120 k-points, bands at 4 k-points): 12 s on 4 vCPUs (AMD EPYC).", "Our DFT code, r²SCAN DFPT Γ-point phonons, permittivity and Born charges with their ground state (16 atoms, 48 k-points, further k-points of its own for the field's response): 27 s on 16 vCPUs (AMD EPYC).", "Our DFT code, r²SCAN DFPT Γ-point phonons with their ground state (16 atoms, 245 k-points): 56 s on 16 vCPUs (AMD EPYC).", "pydefect, finite-size charge corrections, 19 runs: 2 to 5 s each on 4 vCPUs (AMD EPYC), summing to 68 s.", "Its runs, timed or not, include those on the perfect crystal, and the semilocal search for the defect's structures."]}}